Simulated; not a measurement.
{"step": "AlH2(EtCp)* → AlH(EtCp)* + H*", "abbreviations": {"EtCp": "ethylcyclopentadienyl, C7H9"}, "face": "RuAl(110)", "about": "Part of a network of reactions for the thermal atomic layer deposition of RuAl on itself. The slab was cut from the crystal at rev-vdW-DF2's lattice (a = 2.993 Å), and is 6.3 Å thick, with its lowest 50% of atoms held and Al and Ru outermost. In rev-vdW-DF2 its surface energy is 42% above that of the lowest face that was tried, (100), at chemical potentials midway between those of the film's equilibria with its two neighbouring solids. In rev-vdW-DF2's tests of this slab with Cl, CO and an adatom, a finer k-mesh than the energies' moved an energy of adsorption by up to 0.007 eV (0.4%), a wider cell (where the site was the same) by 0.01 eV (0.6%), and more held layers by 0.05 eV (2.7%), where the percentages are of those energies' mean size. The clean slab has no moment in rev-vdW-DF2, but r²SCAN+rVV10 has a magnetic state that is 1 meV an atom lower, which isn't used.", "method": "Plane-wave PAW DFT in our DFT code. rev-vdW-DF2 made the structures and vibrations, from starts that learned potentials proposed, and r²SCAN+rVV10, optB88-vdW and RPBE are single points on those structures. optB88-vdW is close kin to rev-vdW-DF2, so their agreement shows little, and RPBE has no dispersion, so it binds large fragments too weakly. A star marks what is adsorbed. Each fragment is alone in its cell on a clean face, where a film that grows is crowded and rough. Energies are electronic, with no zero-point energy unless they say so. The slab is Al32Ru32, with its lowest 32 atoms held, in a cell of 1.01 nm² by 25 Å, with a dipole correction. Its k-mesh is 2×2 shifted for structures and 3×3 for energies, which are extrapolated from a Gaussian smearing of 0.2 eV. Each energy had a search for lower electronic states. rev-vdW-DF2's also tested for a magnet, and the other methods have spin only where it found one. Wavenumbers are with the slab held still, so by the reduced mass the stretch of a bond to one of its atoms is too low, by up to about half where that atom is much the lighter. Reactants and products are each at their lowest found, and apart, from runs that aren't among those timed here. Free molecules and solids were relaxed in rev-vdW-DF2 too, in cells and meshes of their own, and each method has one cutoff for them and the slab. Atoms count as bonded within 1.22 times the sum of their covalent radii plus 0.1 Å, and hollows of different stacking aren't told apart.", "search": "The learned potential PET-MAD began 18 scans and 40 guesses with the bonds half made, and refined the lowest, which it also tried at 24 other places. Another learned potential climbed from 32 copies of the lowest tops. DFT tried 2 of the lowest paths, and a lower one may exist. Moves between sites and conformers are taken to be faster than the step. One calculator jumped between all these structures, which is the likely cause of any warning on its trajectory's energy.", "known_errors": ["Against 15 barriers of small molecules on Ru, Rh, Ir and NiAl, derived from measurements (three are those of functionals that match molecular beams, one of them RPBE), the mean absolute error was 0.41 eV (46% of the mean size) in rev-vdW-DF2, 0.50 (55%) in r²SCAN+rVV10, 0.35 (39%) in optB88-vdW and 0.16 (18%) in RPBE. On average rev-vdW-DF2 put the 7 from the gas 0.56 eV (77%) too low, the 5 splittings on the surface 0.29 eV (31%) too low and the 3 recombinations 0.28 eV (22%) too high. In rev-vdW-DF2, 29 differences between them of over 0.2 eV (0.87 on average) were 58% off, and 86% had the right sign. So rev-vdW-DF2 missed our pass mark (0.2 eV and 25%, with differences under 50% off and 85% right in sign). RPBE met it. Trends between faces are barely tested. No measured case had a halogen, a precursor or a large ligand, or was on Mo or a silicide.", "In all 26 whole reactions that were checked against tabulated enthalpies (of metal halides, carbonyls and RuO₄), all four methods put the way from the gaseous precursor to the film too far uphill, by a mean 1.6 to 1.9 eV a molecule (47% to 57% of the mean size). Their spread doesn't show this error, and how it's shared among the steps is unknown.", "A random 162 steps were searched again on PET-MAD alone, about three times as hard and from another seed. In rev-vdW-DF2 its top was over 0.1 eV lower (about 14% of a typical barrier) in 24, and that much higher in 11. Only 10 of the lower ones were converged saddles that lead to the products, and those were at most 0.5 eV lower.", "As a test of the program alone, VASP made r²SCAN+rVV10 single points on the same structures for 1099 steps of smaller fragments without spin. Its barriers differed from our DFT code's by a mean 0.004 eV (0.6% of their mean size), and by at most 0.03."], "outcome": "The top is a saddle that was converged on DFT's forces, with a negative curvature along its mode. DFT relaxations from its two sides gave the structures before and after it. Those could stop at 0.05 eV/Å, so either may be a shelf and no true minimum.", "top_above_the_reactants_eV": {"rev-vdW-DF2": 0.03, "r²SCAN+rVV10": 0.03, "optB88-vdW": 0.05, "RPBE": 0.06, "range": "0.03 eV, of values near zero (0.02 eV without RPBE)"}, "top_above_the_free_molecule_eV": {"rev-vdW-DF2": -4.41, "r²SCAN+rVV10": -4.89, "optB88-vdW": -4.11, "RPBE": -2.39, "range": "2.50 eV, 63% of their mean size (0.78 eV without RPBE)", "signs": "agree"}, "reaction_energy_eV": {"rev-vdW-DF2": 0.05, "r²SCAN+rVV10": 0.05, "optB88-vdW": 0.08, "RPBE": 0.08, "range": "0.03 eV, of values near zero (0.03 eV without RPBE)", "signs": "agree"}, "rates": {"about": "By transition-state theory, at kT/h over the highest in free energy of the top and the two sides, with no tunnelling, diffusion or count of equivalent paths. Where two fragments meet, a constant is per site, and is to be multiplied by both coverages. The adsorbate's atoms vibrate harmonically on a rigid slab, with imaginary modes and those under 50 cm⁻¹ raised to that, which understates the entropy of what is loosely bound.", "°C": [200, 300, 400], "forward": {"rev-vdW-DF2_zero_point_change_to_the_top_eV": -0.03, "rev-vdW-DF2_prefactor_over_the_top_at_300_°C_per_s": "5.3e+12", "log10_rate_constant_per_s": {"rev-vdW-DF2": [12.4, 12.6, 12.7], "r²SCAN+rVV10": [12.4, 12.6, 12.7], "optB88-vdW": [12.2, 12.4, 12.5], "RPBE": [12.2, 12.4, 12.5], "range": [0.2, 0.2, 0.2], "range_without_RPBE": [0.2, 0.2, 0.2]}}, "backward": "In every method its free energy only falls, so it's at the theory's ceiling of kT/h, about 1e13 per s.", "from_the_gas": {"about": "Of an ideal gas that is trapped at every collision, and then either leaves or takes this step, on 15 sites a nm².", "collisions_per_site_and_s_at_10_Pa": [7300.0, 6600.0, 6100.0], "log10_chance_per_collision": {"rev-vdW-DF2": [0.0, 0.0, 0.0], "r²SCAN+rVV10": [0.0, 0.0, 0.0], "optB88-vdW": [0.0, 0.0, 0.0], "RPBE": [0.0, 0.0, 0.0], "range": [0.0, 0.0, 0.0], "range_without_RPBE": [0.0, 0.0, 0.0]}}}, "in_rev-vdW-DF2": {"apart": {"AlH2(EtCp)*": "Al to 1 Al and 2 Ru; C to 1 Ru (×4); H to 1 Ru (×2)", "AlH(EtCp)*": "Al to 1 Al and 2 Ru; C to 1 Ru (×4); H to 1 Ru", "H*": "H to 2 Ru"}, "along_the_path": {"before": {"eV_against_the_top_on_the_structures_mesh": -0.02, "parting_Al1–H18_Å": 1.89, "bonded": "Al to 1 Al and 2 Ru; C to 1 Ru (×4); H to 1 Ru (×2)"}, "top": {"eV_against_the_top_on_the_structures_mesh": 0.0, "parting_Al1–H18_Å": 2.36, "bonded": "Al to 1 Al and 2 Ru; C to 1 Ru (×4); H to 1 Ru (×2)"}, "after": {"eV_against_the_top_on_the_structures_mesh": -0.1, "parting_Al1–H18_Å": 3.04, "bonded": "Al to 1 Al and 2 Ru; C to 1 Ru (×4); H to 2 Ru; H to 1 Ru"}}, "at_the_top": {"bonds_to_the_slab_Å": {"Al1–Ru(s)": [2.42, 2.47], "Al1–Al(s)": [2.57], "C9–Ru(s)": [2.37], "C12–Ru(s)": [2.32], "C14–Ru(s)": [2.22], "C16–Ru(s)": [2.23], "H18–Ru(s)": [1.67], "H19–Ru(s)": [1.7]}, "own_bonds_Å": {"C2–C6": 1.52, "C6–C9": 1.52, "Al1–C10": 2.05, "C9–C10": 1.54, "C10–C12": 1.53, "C12–C14": 1.43, "C9–C16": 1.43, "C14–C16": 1.48, "Al1–H19": 1.91}, "bader_charge_e": -0.07, "bader_charges_e": {"Al1": 1.73, "C2": 0.03, "C6": 0.06, "C9": -0.11, "C10": -0.61, "C12": -0.14, "C14": -0.14, "C16": -0.15}, "work_function_eV": {"clean": 4.91, "with_it": 3.93}, "d_band_centre_of_the_bonded_atoms_when_clean_eV": -0.83, "largest_move_of_a_slab_atom_Å": 0.21, "wavenumbers_cm-1": "251i 90 109 134 136 177 215 220 245 271 282 307 315 338 401 441 448 551 567 628 717 740 771 775 787 838 883 915 953 957 994 1007 1035 1041 1085 1145 1175 1236 1266 1302 1313 1320 1360 1372 1420 1426 1614 1715 2664 2821 2860 2915 2969 3017 3044 3057 3074", "structure_Å": "Al1 0.00 0.00 1.85; C2 0.75 -4.98 3.08; H3 0.39 -5.35 2.08; H4 0.10 -5.46 3.82; H5 1.78 -5.34 3.21; C6 0.64 -3.46 3.17; H7 0.81 -3.18 4.24; H8 -0.40 -3.16 2.97; C9 1.60 -2.61 2.36; C10 1.54 -1.09 2.65; H11 1.46 -1.00 3.76; C12 2.94 -0.60 2.29; H13 3.28 0.35 2.72; C14 3.81 -1.73 2.18; H15 4.83 -1.74 2.58; C16 2.98 -2.95 2.19; H17 3.40 -3.89 2.57; H18 -1.31 -1.91 1.38; H19 0.88 1.69 1.71; Al(s) 1.31 -0.84 -0.20; Ru(s) 0.40 1.68 0.08; Ru(s) -1.40 -0.86 0.07; Ru(s) 2.13 -3.25 0.15; Ru(s) 3.83 -0.81 0.16"}}, "notes": ["No barrier was sought between the gas and its adsorbed state.", "In optB88-vdW the top lies below the reactants or the products, so the barrier is only the rise to the higher of those."], "notes_on_the_results": {"doubts": ["AlH2(EtCp)* has a ring that lies on the slab, and holds its Al by only one carbon, so it's well on the way to splitting.", "AlH(EtCp)* has a ring that lies on the slab, and holds its Al by only one carbon, so it's well on the way to splitting."]}, "run_times": ["a search for a fragment's poses with the learned potential PET-MAD (83 atoms): 1,192 s on 16 vCPUs (Intel Xeon).", "a search for a step's saddles with the learned potential PET-MAD (83 atoms): 691 s on 16 vCPUs (Intel Xeon).", "rev-vdW-DF2 search for a saddle and its ends in our DFT code, with the learned potential PET-MAD choosing the steps (83 atoms): 348 s on 16 vCPUs (AMD EPYC).", "rev-vdW-DF2 relaxation of a slab in our DFT code (64 atoms): 22 s on 16 vCPUs (AMD EPYC).", "rev-vdW-DF2 single point on a slab in our DFT code, with a search for lower electronic states, 3 runs (64 to 83 atoms): 15 to 615 s each on 16 vCPUs (AMD EPYC, Intel Xeon).", "r²SCAN+rVV10 single point on a slab in our DFT code, with a search for lower electronic states, 2 runs (64 to 83 atoms): 122 to 202 s each on 16 vCPUs (Intel Xeon).", "optB88-vdW single point on a slab in our DFT code, with a search for lower electronic states, 2 runs (64 to 83 atoms): 29 to 40 s each on 16 vCPUs (AMD EPYC).", "RPBE single point on a slab in our DFT code, with a search for lower electronic states, 2 runs (64 to 83 atoms): 24 to 43 s each on 16 vCPUs (AMD EPYC).", "searches for saddles and their ends with a learned potential, and not DFT (83 atoms): 57 s on one shared H100.", "rev-vdW-DF2 force constants of an adsorbate by finite differences in our DFT code, 4 runs (83 atoms): 449 to 702 s each on 16 vCPUs (Intel Xeon)."]}